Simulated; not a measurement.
{"formula": "AgMgVO4", "space_group": "Pnma", "property": "refractive index and optical absorption", "method": {"name": "r²SCAN by independent particles, moved to HSE06's gap, without excitons, local fields, phonons or spin–orbit coupling", "program": "dft", "known_error": "In our tests on 54 crystals with direct gaps over 1.2 eV, it missed the refractive index measured below the gap by 3% on average, while Abbe numbers were about a quarter too high, and absorption near the edge was often only half the measured."}, "notes": ["The onsets share the error of HSE06's gap. In our tests on 25 oxides of early transition metals to which it gave 2 to 4 eV, HSE06 missed the measured gap, mostly an edge of absorption, by 0.4 eV on average, and was usually too wide.", "Coordinates of k are in the reciprocal axes of the conventional cell.", "The remaining notes are on the crystal's structure and ground state.", "r²SCAN puts Cu's and Ag's filled d levels too high, so such a compound's gap is typically 0.8 to 1.5 eV too narrow, and can close."], "values": {"refractive_index_at_long_wavelengths": 2.11, "electronic_permittivity": 4.47, "refractive_index_at_589_nm": 2.19, "refractive_index_at_589_nm_by_polarisation": {"along a": 2.12, "along b": 2.25, "along c": 2.19}, "birefringence_at_long_wavelengths": 0.107, "birefringence_at_589_nm": 0.136, "abbe_number": 20, "onset_of_direct_absorption_at_1_per_μm_eV": 3.97, "onset_above_band_gap_eV": 0.15, "onset_of_direct_absorption_at_10_per_μm_eV": 4.11, "direct_absorption_at_589_nm_per_μm": 0, "efficiency_of_an_ideal_solar_cell_0.5_μm_thick_by_direct_absorption_percent": 0.0}, "structure": {"cell": {"a": 9.408, "b": 6.704, "c": 5.315}, "sites": [["Ag", "4c", 0.1508, 0.25, 0.4969], ["Mg", "4a", 0, 0, 0], ["V", "4c", 0.3218, 0.25, 0.023], ["O", "4c", 0.1348, 0.25, 0.0583], ["O", "4c", 0.3842, 0.25, 0.7141], ["O", "8d", 0.1145, 0.5516, 0.6833]], "relaxed_in": "r²SCAN", "starting_structure": "a calculated one from the Materials Project"}, "ground_state": {"method": "r²SCAN", "program": "dft", "energy_above_hull_meV_per_atom": 11, "magnetic_order": "none"}, "notes_on_the_results": {"notes": ["Every transition is moved up by 1.18 eV, which makes the least direct gap 3.92 eV, as in HSE06. The band gap in HSE06 is 3.82 eV, and without phonons nothing is absorbed between the two.", "The transition across r²SCAN's least direct gap, at the zone-boundary point k = (0, 0.5, 0.5), is forbidden or nearly so: its Kane energy 2|p|²/m is under 0.01 eV. The first transition at that point whose mean Kane energy is 1 eV or more lies 1.80 eV higher.", "The polarisations' onsets lie close together: their spread, from where one reaches 1 per μm to where all do, is 0.05 eV.", "Up to 11 eV, the mean ε₂, smoothed, has peaks of 3.9 at 4.3 eV, 5.4 at 6.6 eV, 5.4 at 8.2 eV and 5.0 at 9.1 eV."]}, "run_times": {"this_property": ["HSE06 single point with band energies (28 atoms, 32 k-points, bands at 3 k-points): 2.6 min on 16 vCPUs (AMD EPYC).", "r²SCAN single point with independent-particle optics, 2 runs (28 atoms, 48 k-points): 53 s (1 k-point for the optics, 62 empty bands) and 8.6 min (96 empty bands) on 4 vCPUs.", "Together these used 79 vCPU-minutes."]}}